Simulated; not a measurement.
{"formula": "HgCdO2", "space_group": "R-3m", "property": "point defect", "of": {"defect": "interstitial Cd"}, "method": {"name": "HSE06 supercell at one k-point, with the atoms held where r²SCAN left them after a search in PBEsol, and corrected for its size", "program": "VASP 6.6.1, with our DFT code for the band gap and the permittivities, and pydefect 0.10.1 for the correction"}, "notes": ["Charges from +2 to 0 were calculated, in a supercell of 48 atoms whose images lie 9.6 Å apart. There, at one mean-value k-point, away from Γ, VASP relaxed eight defect structures with PBEsol, and then, with r²SCAN, the best at each charge that the defect held. A relaxation stops, often at its first step in the second functional, once it is predicted to gain under 4 meV more in the first or 8 meV in the second, and that gain is counted. One that runs out of steps may have up to 50 meV left. The size correction (after Kumagai and Oba) uses a static permittivity of 7.4 to 10.5 by axis.", "Each charge's spin was chosen at a k-point that splits degenerate levels, and in PBEsol unless another came close there, so a higher one may be the true one. Only its likeliest places were calculated, so a lower one may have been missed. Only the nearest neighbours are listed, so longer bonds may be left out.", "The remaining notes are on the crystal's structure and ground state.", "The gap of an oxide of Zn, Cd, In or tetravalent Sn in r²SCAN is often half the real one."], "caution": "Some of these results are doubtful; see the notes after them.", "structure": {"cell": {"a": 3.49, "c": 18.682}, "sites": [["Hg", "3a", 0, 0, 0], ["Cd", "3b", 0, 0, 0.5], ["O", "6c", 0, 0, 0.1057]], "relaxed_in": "r²SCAN", "starting_structure": "a calculated one from the Materials Project"}, "values": {"host_band_gap_eV": 1.92, "stable_charges": [2, 1, 0], "further_charges_may_be_stable": true, "transition_levels": [{"charges": "+2/+1", "above_valence_band_eV": null, "below_conduction_band_eV": null}, {"charges": "+1/0", "above_valence_band_eV": null, "below_conduction_band_eV": null}]}, "ground_state": {"method": "r²SCAN", "program": "our DFT code", "energy_above_hull_meV_per_atom": 0, "magnetic_order": "none"}, "notes_on_the_results": {"notes": ["VASP then ran HSE06 on three of the defect's structures and on the perfect cell, with the atoms held. Those are the states that were stable in r²SCAN or might become so, and the hybrid hasn't tested any other charge. The valence-band top is the perfect cell's highest level, moved by r²SCAN's step from its k-point to the true top, and the gap of 1.9 eV is HSE06's by our DFT code. These values leave out spin–orbit coupling, which widens the ground state's gap by 0.04 eV.", "A carrier is widely spread in the hybrid. In so small a cell its exchange with itself and the size correction then make its level too deep, so that isn't settled.", "As the Fermi level rises through the gap, the defect's charge goes from +2 to +1, then 0. (+2/+1) isn't settled, and came out 1.45 eV above the valence-band top and 0.47 eV below the conduction-band bottom. (+1/0) isn't settled, and came out 1.82 eV above the valence-band top and 0.10 eV below the conduction-band bottom. No negative state was found to be stable in the gap.", "Counting from the valence-band top, the study from r²SCAN's energies, in the same gap, has (+2/+1) at 1.64 eV; (+1/0) not settled.", "At a charge of +2, it has 4 O at 2.09 to 2.35 Å, and one Cd atom has moved 0.7 Å away from it. At a charge of +1, with one unpaired electron, it has 4 O at 2.17 to 2.49 Å. At a charge of 0, it has 4 O at 2.18 to 2.52 Å.", "At a charge of +1 and 0 a carrier has a wide orbital, which in so small a cell gains up to 0.17 eV too much by exchange with itself, so it may be bound that much less.", "No run was made at a negative charge, since the search stops where PBEsol shows no level of the defect's own for more electrons, so such a state isn't ruled out."], "on_the_method": {"known_error": "This sort of defect wasn't checked systematically, but donors' levels deeper than 0.1 eV were 0.3 eV from measured ones on average, and anion vacancies' 0.5 eV."}}, "run_times": {"this_property": ["Our DFT code, HSE06 single point (4 atoms, 256 k-points): 15 s on 16 vCPUs (AMD EPYC).", "Our DFT code, r²SCAN single point with band energies (4 atoms, 432 k-points, bands at 4 k-points): 5 s on 4 vCPUs (AMD EPYC).", "Our DFT code, r²SCAN DFPT Γ-point phonons, permittivity and Born charges with their ground state (4 atoms, 432 k-points, 1,372-point k-mesh for the density and further k-points of its own for the field's response): 41 s on 16 vCPUs (AMD EPYC).", "pydefect, finite-size charge corrections, 10 runs: 2 to 3 s each on 4 vCPUs (AMD EPYC), summing to 26 s.", "Its runs, timed or not, include those on the perfect crystal, and the semilocal search for the defect's structures."]}}